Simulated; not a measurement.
{"series": "One C atom in each repeat of the asymmetric 104° boundary (2 -3 5)/(-1 0 -1) of NiSi (MnP type)", "what_changes": "its site, of which the three lowest are chosen and the rest sampled", "about": "These values are gathered from the members' own records, and the series may have further members that aren't given here. A pair of members is compared in the methods that have both. The methods disagree on it if two put it in opposite orders, each by more than any stated margin, and it's otherwise too close to tell if one is within that margin. Signs are counted likewise. A percentage is null where the mean size is within the margin. Agreement between methods doesn't show that they're right.", "quantities": [{"quantity": "the added specific resistance at 300 K, in fΩ m²", "methods_and_checks": ["Plane-wave DFT, of one flat boundary in a small repeat, which r²SCAN relaxed from learned potentials' proposals. Clean, it has about 1.9 fΩ m² in r²SCAN. A resistance is from the Landauer transmission, and leaves out the perfect crystals' ballistic one. We found no usable measurement of what a known amount of an impurity adds to a boundary's resistance. On elemental metals' clean boundaries this method missed its lab check, as in earlier studies, since real polycrystals resisted up to several times as much. These energies haven't been compared with measurements."], "members": [{"member": "number 1 of a learned potential's 147 sites", "note": "Atoms in the middle between the two boundaries lie up to 0.2 Å from the crystal's sites, so the junction is strained where it meets the perfect crystals, and a longer cell may give other values. In r²SCAN, PBEsol and LAK: a crystal's potential in the slab strays from its bulk's by over 0.15 eV somewhere, so the slab may be too short.", "r²SCAN": 0.01, "PBEsol": 0.01, "LAK": 0.0}, {"member": "number 2 of a learned potential's 147 sites", "note": "Atoms in the middle between the two boundaries lie up to 0.3 Å from the crystal's sites, so the junction is strained where it meets the perfect crystals, and a longer cell may give other values. In r²SCAN, PBEsol and LAK: a crystal's potential in the slab strays from its bulk's by over 0.15 eV somewhere, so the slab may be too short.", "r²SCAN": 0.54, "PBEsol": 0.5, "LAK": 0.56}, {"member": "number 3 of a learned potential's 147 sites", "note": "Atoms in the middle between the two boundaries lie up to 0.2 Å from the crystal's sites, so the junction is strained where it meets the perfect crystals, and a longer cell may give other values. In r²SCAN, PBEsol and LAK: a crystal's potential in the slab strays from its bulk's by over 0.15 eV somewhere, so the slab may be too short.", "r²SCAN": -0.102, "PBEsol": -0.085, "LAK": -0.121}, {"member": "number 18 of a learned potential's 147 sites", "note": "Atoms in the middle between the two boundaries lie up to 0.2 Å from the crystal's sites, so the junction is strained where it meets the perfect crystals, and a longer cell may give other values. In r²SCAN, PBEsol and LAK: a crystal's potential in the slab strays from its bulk's by over 0.15 eV somewhere, so the slab may be too short.", "r²SCAN": 0.1, "PBEsol": 0.1, "LAK": 0.11}, {"member": "number 47 of a learned potential's 147 sites", "note": "The host has changed its form, which the added resistance includes. With the guests taken out again, r²SCAN relaxes it to 1.16 eV a repeat above the clean form, where it has 1.99 fΩ m² against the clean form's 1.94. Atoms in the middle between the two boundaries lie up to 0.2 Å from the crystal's sites, so the junction is strained where it meets the perfect crystals, and a longer cell may give other values. In r²SCAN, PBEsol and LAK: a crystal's potential in the slab strays from its bulk's by over 0.15 eV somewhere, so the slab may be too short.", "r²SCAN": 0.05, "PBEsol": 0.06, "LAK": 0.04}, {"member": "number 76 of a learned potential's 147 sites", "note": "Atoms in the middle between the two boundaries lie up to 0.3 Å from the crystal's sites, so the junction is strained where it meets the perfect crystals, and a longer cell may give other values. In r²SCAN, PBEsol and LAK: a crystal's potential in the slab strays from its bulk's by over 0.15 eV somewhere, so the slab may be too short.", "r²SCAN": 0.17, "PBEsol": 0.18, "LAK": 0.16}, {"member": "number 104 of a learned potential's 147 sites", "note": "Atoms in the middle between the two boundaries lie up to 0.2 Å from the crystal's sites, so the junction is strained where it meets the perfect crystals, and a longer cell may give other values. In r²SCAN, PBEsol and LAK: a crystal's potential in the slab strays from its bulk's by over 0.15 eV somewhere, so the slab may be too short.", "r²SCAN": 0.19, "PBEsol": 0.19, "LAK": 0.2}, {"member": "number 133 of a learned potential's 147 sites", "note": "Atoms in the middle between the two boundaries lie up to 0.2 Å from the crystal's sites, so the junction is strained where it meets the perfect crystals, and a longer cell may give other values. In r²SCAN, PBEsol and LAK: a crystal's potential in the slab strays from its bulk's by over 0.15 eV somewhere, so the slab may be too short.", "r²SCAN": 0.26, "PBEsol": 0.24, "LAK": 0.27}], "agreement": {"margin": 0.03, "all methods": {"on_each_member's_sign": {"agree": 7, "disagree": 0, "too_close_to_tell": 1}, "on_each_pair's_order": {"agree": 27, "disagree": 0, "too_close_to_tell": 1}}, "PBEsol against r²SCAN": {"on_each_member's_sign": {"agree": 7, "disagree": 0, "too_close_to_tell": 1}, "on_each_pair's_order": {"agree": 27, "disagree": 0, "too_close_to_tell": 1}, "mean_difference": -0.00288, "mean_absolute_difference_as_percent_of_the_mean_size": 6.8, "mean_absolute_difference_in_changes_between_members_as_percent_of_their_mean_size": 9.3}, "LAK against r²SCAN": {"on_each_member's_sign": {"agree": 7, "disagree": 0, "too_close_to_tell": 1}, "on_each_pair's_order": {"agree": 27, "disagree": 0, "too_close_to_tell": 1}, "mean_difference": 0.000125, "mean_absolute_difference_as_percent_of_the_mean_size": 7.0, "mean_absolute_difference_in_changes_between_members_as_percent_of_their_mean_size": 7.3}}}, {"quantity": "the segregation energy from the bulk, in eV for each guest, which favours the boundary if negative", "methods_and_checks": ["Plane-wave DFT, of one flat boundary in a small repeat, which r²SCAN relaxed from learned potentials' proposals. Clean, it has about 1.9 fΩ m² in r²SCAN. A resistance is from the Landauer transmission, and leaves out the perfect crystals' ballistic one. We found no usable measurement of what a known amount of an impurity adds to a boundary's resistance. On elemental metals' clean boundaries this method missed its lab check, as in earlier studies, since real polycrystals resisted up to several times as much. These energies haven't been compared with measurements."], "members": [{"member": "number 1 of a learned potential's 147 sites", "note": "Atoms in the middle between the two boundaries lie up to 0.2 Å from the crystal's sites, so the junction is strained where it meets the perfect crystals, and a longer cell may give other values. In r²SCAN, PBEsol and LAK: a crystal's potential in the slab strays from its bulk's by over 0.15 eV somewhere, so the slab may be too short.", "r²SCAN": -1.67, "PBEsol": -1.48, "RPBE": -1.5}, {"member": "number 2 of a learned potential's 147 sites", "note": "Atoms in the middle between the two boundaries lie up to 0.3 Å from the crystal's sites, so the junction is strained where it meets the perfect crystals, and a longer cell may give other values. In r²SCAN, PBEsol and LAK: a crystal's potential in the slab strays from its bulk's by over 0.15 eV somewhere, so the slab may be too short.", "r²SCAN": -1.68, "PBEsol": -1.55, "RPBE": -1.48}, {"member": "number 3 of a learned potential's 147 sites", "note": "Atoms in the middle between the two boundaries lie up to 0.2 Å from the crystal's sites, so the junction is strained where it meets the perfect crystals, and a longer cell may give other values. In r²SCAN, PBEsol and LAK: a crystal's potential in the slab strays from its bulk's by over 0.15 eV somewhere, so the slab may be too short.", "r²SCAN": -1.56, "PBEsol": -1.58, "RPBE": -1.41}, {"member": "number 18 of a learned potential's 147 sites", "note": "Atoms in the middle between the two boundaries lie up to 0.2 Å from the crystal's sites, so the junction is strained where it meets the perfect crystals, and a longer cell may give other values. In r²SCAN, PBEsol and LAK: a crystal's potential in the slab strays from its bulk's by over 0.15 eV somewhere, so the slab may be too short.", "r²SCAN": -0.91, "PBEsol": -0.79, "RPBE": -0.86}, {"member": "number 47 of a learned potential's 147 sites", "note": "The host has changed its form, which the added resistance includes. With the guests taken out again, r²SCAN relaxes it to 1.16 eV a repeat above the clean form, where it has 1.99 fΩ m² against the clean form's 1.94. Atoms in the middle between the two boundaries lie up to 0.2 Å from the crystal's sites, so the junction is strained where it meets the perfect crystals, and a longer cell may give other values. In r²SCAN, PBEsol and LAK: a crystal's potential in the slab strays from its bulk's by over 0.15 eV somewhere, so the slab may be too short.", "r²SCAN": -0.33, "PBEsol": -0.39, "RPBE": -0.34}, {"member": "number 76 of a learned potential's 147 sites", "note": "Atoms in the middle between the two boundaries lie up to 0.3 Å from the crystal's sites, so the junction is strained where it meets the perfect crystals, and a longer cell may give other values. In r²SCAN, PBEsol and LAK: a crystal's potential in the slab strays from its bulk's by over 0.15 eV somewhere, so the slab may be too short.", "r²SCAN": -0.17, "PBEsol": -0.15, "RPBE": -0.15}, {"member": "number 104 of a learned potential's 147 sites", "note": "Atoms in the middle between the two boundaries lie up to 0.2 Å from the crystal's sites, so the junction is strained where it meets the perfect crystals, and a longer cell may give other values. In r²SCAN, PBEsol and LAK: a crystal's potential in the slab strays from its bulk's by over 0.15 eV somewhere, so the slab may be too short.", "r²SCAN": 0.01, "PBEsol": -0.05, "RPBE": 0.04}, {"member": "number 133 of a learned potential's 147 sites", "note": "Atoms in the middle between the two boundaries lie up to 0.2 Å from the crystal's sites, so the junction is strained where it meets the perfect crystals, and a longer cell may give other values. In r²SCAN, PBEsol and LAK: a crystal's potential in the slab strays from its bulk's by over 0.15 eV somewhere, so the slab may be too short.", "r²SCAN": 0.29, "PBEsol": 0.32, "RPBE": 0.21}], "agreement": {"margin": 0.1, "all methods": {"on_each_member's_sign": {"agree": 7, "disagree": 0, "too_close_to_tell": 1}, "on_each_pair's_order": {"agree": 24, "disagree": 0, "too_close_to_tell": 4}}, "PBEsol against r²SCAN": {"on_each_member's_sign": {"agree": 7, "disagree": 0, "too_close_to_tell": 1}, "on_each_pair's_order": {"agree": 24, "disagree": 0, "too_close_to_tell": 4}, "mean_difference": 0.0437, "mean_absolute_difference_as_percent_of_the_mean_size": 9.5, "mean_absolute_difference_in_changes_between_members_as_percent_of_their_mean_size": 11.6}, "RPBE against r²SCAN": {"on_each_member's_sign": {"agree": 7, "disagree": 0, "too_close_to_tell": 1}, "on_each_pair's_order": {"agree": 25, "disagree": 0, "too_close_to_tell": 3}, "mean_difference": 0.0663, "mean_absolute_difference_as_percent_of_the_mean_size": 10.7, "mean_absolute_difference_in_changes_between_members_as_percent_of_their_mean_size": 12.1}}}]}